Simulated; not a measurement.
{"formula": "BaAuF4", "space_group": "I4/mcm", "property": "electronic permittivity and Born charges", "method": {"name": "HSE06 perturbation theory, with the ions held, on the structure from r²SCAN, in its magnetic order", "program": "dft", "known_error": "In our tests of HSE06 on 15 magnetic insulators, beside four in which it gave no value or didn't finish, the electronic permittivity was typically 6% from the measured one, and no crystal's mean error was much over 10%, except in two compounds of Eu, whose values were 20 and 51% too high, but no tested crystal had a moment on a 4d or 5d metal."}, "notes": ["The indices and the reflectance, at normal incidence, hold well below the gap and above the vibrations, and the polarisability is by Clausius and Mossotti's relation. A single permittivity is a mean over directions, and the single index and the reflectance follow from the mean electronic permittivity. The principal indices are listed lowest first, and the birefringence is their spread.", "Tensors have x along a and y in the plane of a and b, and a Born tensor is that of the atom at its site's listed position, with a row for each direction of the field.", "The structure's stability wasn't tested in HSE06.", "The values leave out spin–orbit coupling.", "The remaining notes are on the crystal's structure and ground state.", "With spin–orbit coupling a gap in r²SCAN is usually too narrow, so it needn't be nearer the real one than the gap without.", "r²SCAN can choose the wrong magnetic order, or give one to a crystal that really has none."], "caution": "Some of these results are doubtful; see the notes after them.", "values": {"electronic_permittivity": 2.52, "refractive_index": 1.59, "principal_refractive_indices": [1.569, 1.569, 1.619], "birefringence": 0.05, "reflectance_below_the_gap": 0.051, "electronic_polarisability_Å3_per_formula_unit": 8.71, "electronic_permittivity_tensor": [[2.46, 0, 0], [0, 2.46, 0], [0, 0, 2.62]], "born_charges_e": [{"site": "Ba", "mean": 2.75, "tensor": [[2.77, 0, 0], [0, 2.77, 0], [0, 0, 2.71]]}, {"site": "Au", "mean": 2.05, "tensor": [[1.8, 0.86, 0], [0.86, 1.8, 0], [0, 0, 2.57]]}, {"site": "F", "mean": -1.2, "tensor": [[-1.14, -0.1, -0.41], [-0.1, -1.14, -0.41], [-0.41, -0.41, -1.32]]}]}, "structure": {"cell": {"a": 6.178, "c": 11.395}, "sites": [["Ba", "4a", 0, 0, 0.25], ["Au", "4d", 0, 0.5, 0], ["F", "16l", 0.1732, 0.6732, 0.1288]], "relaxed_in": "r²SCAN", "starting_structure": "a calculated one from the Alexandria database"}, "ground_state": {"method": "r²SCAN", "program": "dft", "energy_above_hull_meV_per_atom": 71, "magnetic_order": "antiferromagnetic"}, "notes_on_the_results": {"notes": ["Where the gap without exact exchange is narrow or closed, as it is here, HSE06's electronic permittivity can be far off.", "The remaining notes are on the crystal's structure and ground state.", "Without a U, the gap in r²SCAN of a compound with moments on an open d shell can be several times too narrow."]}, "run_times": {"this_property": ["HSE06 single point (24 atoms, 18 k-points, spin-polarised): 53 s on 16 vCPUs (Intel Xeon).", "HSE06 DFPT permittivity and Born charges with their ground state (24 atoms, 18 k-points, further k-points of its own for the field's response, spin-polarised): 3.8 min on 32 vCPUs (Intel Xeon).", "Together these used 2.3 vCPU-hours."]}}